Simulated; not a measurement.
{"formula": "SrRhPb", "space_group": "C2/m", "property": "relaxed structure and formation energy", "method": {"name": "r²SCAN", "program": "dft", "known_error": "On alloys and other crystals with few anions or none in our tests, it missed measured formation enthalpies by 0.05 eV per atom and volumes by 1.5% on average. Its competing phases and elements may have used any of our builds. Put on one zero, their energies agreed within 0.13 meV per atom in nine of ten, but about one magnetic run in fifty ended in another state."}, "notes": ["A learned potential took the relaxation's first steps, and DFT finished it. No distortion of lower symmetry was looked for, except any that an order of spins or orbitals brings, so the crystal may be unstable against one.", "The values with spin–orbit coupling rest on a further run, with no atom moved. All the others leave it out.", "The hull is built from a list of measured and predicted phases of these elements, in the same method. Most of those were relaxed by a learned potential and then loosely by DFT, which in a few left the potential's cell as it was.", "In our tests the cohesive energies of 22 transition metals missed by 0.4 eV per atom on average, and a compound carries its elements' errors in proportion.", "Without spin–orbit coupling, which lowers free atoms of Tl, Pb, Bi and Po, the cohesive energy is too high.", "The states at the Fermi level are averaged over about 0.1 eV.", "The formation energy is relative to fcc Sr (ferromagnetic in r²SCAN, unlike the real metal; the moments lower that metal by about 8 meV per Sr atom), fcc Rh and fcc Pb.", "Our list of phases has no other structure of this formula, so none was compared."], "values": {"formation_energy_eV_per_atom": -0.525, "energy_above_hull_meV_per_atom": 0, "cohesive_energy_eV_per_atom": 3.88, "band_gap_eV": 0.0, "states_at_fermi_level_per_eV_per_atom": 0.45, "unenhanced_sommerfeld_coefficient_mJ_per_K2_per_mol_of_atoms": 1.07, "density_g_per_cm3": 8.17, "volume_Å3_per_atom": 26.96, "magnetic_order": "none", "formation_energy_with_spin_orbit_eV_per_atom": -0.534, "band_gap_with_spin_orbit_eV": 0.0, "states_at_fermi_level_with_spin_orbit_per_eV_per_atom": 0.45, "dimensions_of_bonding": 3, "is_polar": false, "nearest_neighbours_Å": {"Rh–Pb": 2.69, "Sr–Rh": 2.91}, "neighbours": {"Sr": "4 Rh (1 at 2.91, 1 at 3.16 and 2 at 3.44 Å) and 7 Pb at 3.55 to 3.74 Å", "Rh": "3 Pb (2 at 2.69 and 1 at 2.77 Å), 2 Rh at 2.79 Å and 4 Sr (1 at 2.91, 1 at 3.16 and 2 at 3.44 Å)", "Pb": "3 Rh (2 at 2.69 and 1 at 2.77 Å), 1 Pb at 3.48 Å and 7 Sr at 3.55 to 3.74 Å"}, "lowest_mixture_of_other_formulas": [{"formula": "Sr3Rh4Pb4", "space_group": "I-43m", "share_of_atoms": 0.611, "formation_energy_eV_per_atom": -0.475, "structure_is_from": "OQMD"}, {"formula": "Sr3Rh2Pb2", "space_group": "Pbcm", "share_of_atoms": 0.389, "formation_energy_eV_per_atom": -0.563, "structure_is_from": "Alexandria"}], "energy_above_that_mixture_meV_per_atom": -16}, "structure": {"cell": {"a": 12.533, "b": 4.593, "c": 5.715, "beta": 100.53}, "sites": [["Sr", "4i", 0.1245, 0, 0.3215], ["Rh", "4i", 0.2082, 0, 0.8786], ["Pb", "4i", 0.4057, 0, 0.1883]], "relaxed_in": "r²SCAN", "before_relaxation": {"source": "a calculated one from the Alexandria database", "space_group": "C2/m", "cell": {"a": 12.471, "b": 4.675, "c": 5.736, "beta": 100.85}, "sites": [["Sr", "4i", 0.1255, 0, 0.3212], ["Rh", "4i", 0.2074, 0, 0.8735], ["Pb", "4i", 0.4068, 0, 0.1922]]}}, "notes_on_the_results": {"notes": ["The relaxed crystal is itself among the listed phases, one from Alexandria.", "No lower state came from starting with parallel or opposed spins."]}, "run_times": {"relaxation_and_ground_state": ["The learned potential PET-MAD, first guess at the structure, which DFT may not use (6 atoms): 15 s on 4 vCPUs (Intel Xeon).", "r²SCAN single point, 12 runs: from 5 s (6 atoms, 192 k-points, light settings) to 28 s (12 atoms, 100 k-points, spin-polarised, light settings) on 4 vCPUs, summing to 2.9 min.", "r²SCAN single point (6 atoms, 576 k-points): 2 s on one H100 GPU.", "r²SCAN single point (12 atoms, 100 k-points, spin-polarised, light settings): 5 s on 16 vCPUs (AMD EPYC 9R45).", "r²SCAN relaxation (6 atoms, 240 k-points, 6 steps): 26 s on 4 vCPUs (Intel Xeon 6975P-C).", "r²SCAN relaxation (6 atoms, 576 k-points, 6 steps): 4 s on one H100 GPU.", "r²SCAN single point with band energies (6 atoms, 288 k-points, bands at 404 k-points): 16 s on 4 vCPUs (AMD EPYC 9R45).", "r²SCAN single point with density of states (6 atoms, 135 k-points, 1,080-point k-mesh for the density of states): 28 s on 4 vCPUs (Intel Xeon).", "r²SCAN+SOC single point with density of states (6 atoms, 135 k-points, 1,080-point k-mesh for the density of states): 64 s on 4 vCPUs (Intel Xeon 6975P-C).", "Together these used 23 vCPU-minutes and 7 s of an H100."]}}